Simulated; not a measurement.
{"formula": "La2As4O9", "space_group": "P-1", "property": "electronic permittivity and Born charges", "method": {"name": "HSE06 perturbation theory, with the ions held, on the structure from r²SCAN", "program": "dft", "known_error": "In our tests of HSE06 on 19 crystals without moments, the electronic permittivity was typically 2% from the measured one, and at worst 35% too low."}, "notes": ["The indices and the reflectance, at normal incidence, hold well below the gap and above the vibrations, and the polarisability is by Clausius and Mossotti's relation. A single permittivity is a mean over directions, and the single index and the reflectance follow from the mean electronic permittivity. The principal indices are listed lowest first, and the birefringence is their spread.", "Tensors have x along a and y in the plane of a and b, and a Born tensor is that of the atom at its site's listed position, with a row for each direction of the field. An element's sites are numbered in the structure's order.", "The structure's stability wasn't tested in HSE06.", "The remaining notes are on the crystal's structure and ground state.", "The gap in r²SCAN is typically 20 to 30% too narrow, by our tests."], "caution": "Some of these results are doubtful; see the notes after them.", "structure": {"cell": {"a": 7.022, "b": 7.819, "c": 9.796, "alpha": 96.16, "beta": 104.29, "gamma": 104.54}, "sites": [["La", "2i", 0.2165, 0.0326, 0.4014], ["La", "2i", 0.2465, 0.557, 0.3801], ["As", "2i", 0.1723, 0.2794, 0.0606], ["As", "2i", 0.2548, 0.4228, 0.7125], ["As", "2i", 0.3083, 0.8464, 0.7041], ["As", "2i", 0.3177, 0.7373, 0.0811], ["O", "2i", 0.0104, 0.279, 0.6725], ["O", "2i", 0.1028, 0.8073, -0.0117], ["O", "2i", 0.1273, 0.9484, 0.6279], ["O", "2i", 0.1456, 0.6038, 0.6434], ["O", "2i", 0.1816, 0.5162, 0.1109], ["O", "2i", 0.2227, 0.253, 0.2385], ["O", "2i", 0.3424, 0.369, 0.5624], ["O", "2i", 0.3569, 0.8329, 0.2565], ["O", "2i", 0.4087, 0.8344, 0.5539]], "relaxed_in": "r²SCAN", "starting_structure": "a guess, made by putting other elements into another crystal's structure, and relaxing or resizing it with learned potentials"}, "values": {"electronic_permittivity": 3.54, "refractive_index": 1.88, "principal_refractive_indices": [1.844, 1.888, 1.908], "birefringence": 0.064, "reflectance_below_the_gap": 0.093, "electronic_polarisability_Å3_per_formula_unit": 27.1, "electronic_permittivity_tensor": [[3.52, -0.01, 0.09], [-0.01, 3.61, -0.05], [0.09, -0.05, 3.47]], "born_charges_e": [{"site": "La1", "mean": 4.44, "tensor": [[4.64, 0.09, 0.22], [-0.08, 5.08, -0.23], [-0.23, -0.21, 3.61]]}, {"site": "La2", "mean": 3.89, "tensor": [[3.97, -0.2, 0.09], [-0.03, 3.49, 0], [-0.11, -0.01, 4.22]]}, {"site": "As1", "mean": 2.67, "tensor": [[2.38, 0.17, 0.51], [-0.21, 2.67, -0.1], [0.77, 0.27, 2.96]]}, {"site": "As2", "mean": 2.43, "tensor": [[2.76, 0.21, -0.33], [-0.08, 2.46, -0.26], [-0.31, -0.18, 2.08]]}, {"site": "As3", "mean": 2.73, "tensor": [[2.58, -0.09, -0.14], [0.16, 3.45, 0.04], [-0.13, 0, 2.14]]}, {"site": "As4", "mean": 2.71, "tensor": [[2.19, -0.26, 0.57], [0.15, 2.7, 0.13], [0.58, -0.31, 3.23]]}, {"site": "O1", "mean": -2.05, "tensor": [[-2.64, -0.61, -0.69], [-0.87, -2.42, -0.46], [-0.11, -0.04, -1.09]]}, {"site": "O2", "mean": -2.0, "tensor": [[-3.25, 0.06, -0.74], [0.03, -1.06, 0.08], [-2.05, 0.12, -1.68]]}, {"site": "O3", "mean": -2.08, "tensor": [[-2.88, 0.68, -0.72], [0.91, -1.78, 0.84], [-0.1, 0.41, -1.56]]}, {"site": "O4", "mean": -2.09, "tensor": [[-1.61, -0.06, -0.36], [-0.04, -3.41, -0.12], [-0.1, 0.1, -1.26]]}, {"site": "O5", "mean": -1.97, "tensor": [[-0.86, -0.02, 0.14], [-0.08, -3.5, -0.11], [0.17, -0.06, -1.55]]}, {"site": "O6", "mean": -2.14, "tensor": [[-1.14, 0.27, -0.22], [0.13, -2.14, 1.03], [0.28, 0.52, -3.15]]}, {"site": "O7", "mean": -2.12, "tensor": [[-2.26, 0.12, 0.85], [0.25, -1.57, -0.01], [0.34, 0.05, -2.54]]}, {"site": "O8", "mean": -2.15, "tensor": [[-1.44, -0.12, 0.27], [0.06, -2.06, -0.71], [0.83, -0.42, -2.94]]}, {"site": "O9", "mean": -2.27, "tensor": [[-2.45, -0.23, 0.55], [-0.3, -1.91, -0.12], [0.16, -0.26, -2.46]]}]}, "ground_state": {"method": "r²SCAN", "program": "dft", "energy_above_hull_meV_per_atom": 4, "magnetic_order": "none"}, "notes_on_the_results": {"notes": ["Those differ slightly, which adds to the error of any difference between the runs, and can by itself fail a check.", "The field's k-mesh was a little too coarse. So HSE06's response is corrected by two thirds of the change that r²SCAN shows from that mesh to a converged one, since HSE06's electronic permittivity changed by about that share in our tests. Uncorrected, the mean electronic permittivity is 3.50.", "The remaining notes are on the crystal's structure and ground state.", "Learned potentials relaxed some other structures of this formula and put them higher, and DFT didn't calculate them, so one may still be lower."]}, "run_times": {"this_property": ["HSE06 single point (30 atoms, 6 k-points): 24 s on 16 vCPUs (Intel Xeon).", "HSE06 DFPT permittivity and Born charges with their ground state (30 atoms, 6 k-points): 15 min on 16 vCPUs (Intel Xeon).", "r²SCAN DFPT permittivity and Born charges with their ground state (30 atoms, 6 k-points): 2.2 min on 16 vCPUs (Intel Xeon).", "r²SCAN DFPT permittivity and Born charges with their ground state (30 atoms, 24 k-points, further k-points of its own for the field's response): 49 s on 16 vCPUs (Intel Xeon).", "Together these used 5.0 vCPU-hours."]}}